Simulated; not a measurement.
{"formula": "Ba2MgZn5", "space_group": "P1", "property": "Bader charges", "method": {"name": "r²SCAN, with Bader's analysis of the density", "program": "our DFT code", "known_error": "In our tests on over 100 crystals, our DFT code's and VASP's mean charges of an element differed by 0.01 e in the median, and by about 0.3 e at most, in perchlorates, where our DFT code's match a calculation with all the electrons."}, "notes": ["Sites are numbered by element in the order of the structure's list, and are given only where an element's atoms differ by 0.05 e or more.", "A Bader charge is not an oxidation state: in a salt it's usually smaller, and in an alloy it also counts how the atoms share the space.", "Our own script averages the atoms' charges, and gives any maximum of the density on a bond between two like atoms of a non-metal or metalloid to those atoms.", "Electrons between the atoms, as in an electride, count as an atom's unless the density has a maximum there."], "structure": {"cell": {"a": 5.846, "b": 6.516, "c": 6.6, "alpha": 102.62, "beta": 108.81, "gamma": 113.27}, "sites": [["Ba", "1a", 0, 0, 0], ["Ba", "1a", 0.2017, 0.5298, 0.7452], ["Mg", "1a", 0.4506, 0.1243, 0.6425], ["Zn", "1a", 0.3246, 0.6867, 0.31], ["Zn", "1a", 0.5798, 0.462, 0.4359], ["Zn", "1a", 0.6257, 0.0838, 0.2781], ["Zn", "1a", 0.787, 0.4376, 0.13], ["Zn", "1a", 0.8587, 0.852, 0.4169]], "relaxed_in": "r²SCAN", "starting_structure": "a calculated one from the Alexandria database"}, "values": {"mean_charges_e": {"Ba": 1.13, "Mg": 1.1, "Zn": -0.67}, "charges_of_unlike_sites_e": {"Zn1": -0.59, "Zn2": -0.72, "Zn3": -0.59, "Zn4": -0.73, "Zn5": -0.72}, "mean_basin_volumes_Å3": {"Ba": 29.9, "Mg": 13.0, "Zn": 25.6}}, "ground_state": {"method": "r²SCAN", "program": "our DFT code", "energy_above_hull_meV_per_atom": 54, "magnetic_order": "none"}, "run_times": {"this_property": ["Our DFT code, r²SCAN single point with Bader charges (8 atoms, 504 k-points): 37 s on 16 vCPUs (AMD EPYC)."]}}